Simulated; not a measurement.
{"formula": "Hf5AlSn2", "space_group": "I4/mcm", "property": "plasma frequency and Fermi velocity", "method": {"name": "r²SCAN", "program": "The DFT code and BoltzTraP2 26.3.1", "known_error": "In our tests on 28 metals, its plasma frequencies missed the measured ones by 13% in the median and were mostly too high, most of all in the magnets Fe and FeSn, at 1.7 and 2.6 times the measured."}, "notes": ["BoltzTraP2 interpolated the bands from 210 irreducible k-points. The sums over the Fermi surface are at 300 K, without spin–orbit coupling. The plasma frequency is Drude's, unscreened. All electrons are taken to have one mean free path λ, which isn't calculated. Correlations that make electrons heavier are left out."], "structure": {"cell": {"a": 11.034, "c": 5.516}, "sites": [["Hf", "4b", 0, 0.5, 0.25], ["Hf", "16k", 0.0759, 0.2158, 0], ["Al", "4a", 0, 0, 0.25], ["Sn", "8h", 0.1647, 0.6647, 0]], "relaxed_in": "r²SCAN", "starting_structure": "a calculated one from the Materials Cloud three-dimensional crystals database, as copied in the data set Massive Atomic Diversity"}, "values": {"plasma_frequency_eV": 2.33, "rms_fermi_velocity_1e5_m_per_s": 2.26, "resistivity_times_mean_free_path_1e-16_ohm_m2": 23.3, "lowest_plasma_frequency_eV": 1.86, "highest_plasma_frequency_eV": 3.06, "resistivity_times_mean_free_path_along_best_axis_1e-16_ohm_m2": 14.8, "resistivity_times_mean_free_path_along_worst_axis_1e-16_ohm_m2": 32.6}, "ground_state": {"method": "r²SCAN", "program": "dft", "energy_above_hull_meV_per_atom": 0, "magnetic_order": "none"}, "notes_on_the_results": {"notes": ["The plasma frequency is 1.86 eV in the ab plane and 3.06 along c, with a root mean square of 2.33. On their own k-mesh, these sums have 0.86 states per eV and atom at the Fermi level.", "The resistivity times λ is 32.6 × 10⁻¹⁶ Ω m² in the ab plane and 14.8 along c, with a harmonic mean of 23.3."]}, "run_times": {"this_property": ["r²SCAN single point with band energies, 5 runs (16 atoms, 160 k-points): from 18 s (bands at 42 k-points) to 48 s (bands at 320 k-points) on 16 vCPUs (AMD EPYC), summing to 2.8 min.", "BoltzTraP2, band interpolation and Boltzmann transport, 3 runs (16 atoms): from 4 s (8 bands, 42 irreducible k-points) to 4 s (9 bands, 210 irreducible k-points) on 4 vCPUs (AMD EPYC), summing to 12 s.", "Together these used 46 vCPU-minutes."]}}